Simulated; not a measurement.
{"material": "amorphous Ga₅₇In₄₃ oxide", "nominal_atomic_percent": {"Ga": 22.8, "In": 17.2, "O": 60.0}, "how_its_cells_were_made": "The learned potential PET-MAD-S 1.6 cooled 6 melts of about 100 atoms (starting temperature 3200 to 3700 K) at 71 to 81 K/ps, with its pressure corrected to DFT's, to 45% of their starting temperature, and then to 300 K in a few ps. VASP, in r²SCAN+rVV10 without spin, then relaxed each glass's atoms and volume at 0 K. Springs kept the hot anions from pairing. So fast a quench leaves more disorder than a real glass has, and the composition may really crystallise or unmix.", "cell": "Number 3 of 6. One cell's values scatter about the glass's.", "atoms_in_the_cell": {"Ga": 23, "In": 17, "O": 60}, "structure": {"method": "A learned potential's quench, last relaxed in r²SCAN+rVV10 by our DFT code.", "cubic_cell_side_angstrom": 10.715, "positions_angstrom": {"Ga": [[6.4, 10.02, 0.75], [0.69, 0.9, 7.52], [9.3, 5.17, 6.67], [6.77, 7.07, 8.18], [4.65, 5.51, 9.04], [1.16, 8.76, 6.31], [0.6, 3.51, 9.04], [4.99, 5.34, 1.37], [3.64, 8.35, 7.5], [3.8, 0.28, 6.12], [3.36, 2.83, 8.29], [7.03, 3.62, 3.24], [0.8, 0.87, 1.12], [3.18, 5.64, 3.99], [10.56, 5.8, 4.07], [4.68, 2.76, 4.83], [8.96, 9.71, 8.14], [7.66, 4.74, 10.57], [8.06, 6.91, 2.46], [9.13, 10.36, 1.87], [9.9, 3.17, 1.88], [8.76, 8.06, 10.42], [6.75, 0.47, 3.91]], "In": [[8.6, 1.74, 9.86], [6.56, 10.65, 6.83], [3.9, 0.6, 2.75], [3.64, 0.12, 9.43], [6.47, 3.28, 7.31], [1.34, 6.1, 8.63], [0.08, 6.18, 0.92], [6.51, 6.07, 5.07], [3.61, 7.96, 0.35], [5.06, 8.5, 3.55], [2.54, 3.58, 0.85], [5.57, 2.5, 0.14], [8.98, 8.63, 4.75], [0.87, 9.11, 10.04], [1.58, 3.17, 5.62], [1.29, 8.52, 3.03], [9.21, 2.32, 5.22]], "O": [[2.16, 2.61, 9.74], [8.41, 3.53, 6.7], [7.45, 5.95, 6.91], [3.27, 4.04, 4.91], [4.73, 1.79, 9.09], [5.0, 7.11, 7.68], [1.01, 2.49, 1.93], [6.43, 5.91, 9.65], [1.89, 3.91, 7.58], [3.84, 1.88, 1.2], [8.44, 10.41, 3.54], [9.83, 7.4, 2.86], [1.91, 0.05, 10.7], [7.72, 5.38, 3.43], [1.93, 7.29, 7.1], [9.17, 3.69, 0.22], [8.45, 6.4, 0.67], [5.77, 2.07, 3.36], [9.64, 6.62, 5.5], [2.75, 8.94, 9.09], [1.61, 7.73, 1.04], [5.15, 7.14, 1.59], [9.64, 1.23, 0.98], [10.48, 7.31, 9.84], [5.42, 10.18, 4.98], [0.23, 10.02, 1.99], [10.55, 4.85, 2.45], [8.12, 9.17, 6.54], [7.11, 3.28, 9.41], [5.78, 10.24, 2.48], [6.5, 4.16, 1.42], [3.24, 9.3, 2.76], [6.11, 4.01, 4.94], [0.29, 9.12, 4.79], [1.08, 4.8, 10.43], [4.63, 4.19, 7.78], [4.57, 6.72, 4.52], [10.28, 5.01, 8.23], [7.72, 8.37, 8.96], [10.43, 1.91, 8.74], [10.54, 4.21, 5.17], [2.89, 9.35, 6.01], [4.89, 9.54, 10.6], [9.61, 9.78, 9.96], [4.41, 4.35, 10.61], [7.13, 7.84, 3.87], [5.05, 1.87, 6.45], [7.95, 9.0, 1.17], [3.46, 4.9, 2.31], [7.0, 0.98, 0.41], [4.73, 10.03, 7.62], [7.49, 1.23, 5.45], [2.55, 1.13, 7.48], [3.2, 6.44, 9.65], [0.19, 9.8, 7.63], [7.97, 0.56, 8.25], [8.66, 2.71, 3.21], [0.31, 1.52, 5.82], [1.59, 6.56, 3.96], [3.26, 1.37, 4.6]]}}, "density": {"method": "The volume that VASP's r²SCAN+rVV10 gave after the learned potential's quench.", "known_error": "It was 4% from the measured density (root mean square) in 45 oxide glasses and dense films.", "g_per_cm3": 6.09}, "thermal_conductivity": {"method": "Calculated by the harmonic theory of Allen and Feldman, in r²SCAN+rVV10 without spin, by our plane-wave PAW DFT code. That relaxed the cell's atoms again at its volume, to 0.003 eV/Å, and found its force constants by perturbation theory, at 500 eV and Γ. They were interpolated to 4×4×4 wavevectors, with the long-ranged forces of the Born charges. A mode's diffusivity sums its couplings to the others by the heat flux, and we gave that sum's delta function a Gaussian's standard deviation of 1.1 meV, which is four spacings of the lower half of the modes. The modes have Bose–Einstein statistics, and the structure is frozen at every temperature. Anharmonicity, the long free paths of sound waves, any electrons' heat and a film's interfaces are left out.", "known_error": "It usually reads low, and it failed its check on films. For about 55 bulk oxide glasses at room temperature, it gave a median 0.8 of the measured value, and 0.65 to 1.1 for eight in ten. About a quarter of those were measured as diffusivities, which we multiplied by our own heat capacities. For 19 oxide and nitride films the median was 0.8 too, but that range was 0.5 to 1.6, and it predicted the changes between one laboratory's films no better than assuming none. In–Zn and In–Ga–Zn oxides read 0.45 to 0.75, and no oxide of Hf or Zr could be checked. Other temperatures are nearly unchecked, and the cold values can be much lower still, as Si₃N₄'s was at 100 K.", "at_300_k_w_per_m_k": 0.802, "along_x_y_and_z_at_300_k_w_per_m_k": [0.889, 0.828, 0.688], "by_temperature_w_per_m_k": {"100 K": 0.436, "150 K": 0.582, "200 K": 0.683, "250 K": 0.753, "300 K": 0.802, "400 K": 0.862, "500 K": 0.894, "600 K": 0.914}}, "dielectric_response": {"method": "Perturbation theory in r²SCAN+rVV10 by our DFT code, on a shifted 2×2×2 mesh, with the ions' part from the harmonic modes at Γ. One soft mode can dominate that part in a cell.", "known_error": "These weren't themselves checked against measurements. In 356 oxide cells both constants were a median 2% above those of a method in VASP, whose static constant erred by about 25% against measured oxides. That one was 1.6 to 1.8 times too high for five of nine films with much La or Zr, and only 0.4 to 0.6 of the four highest measured constants, those of Nb₂O₅, SrTa₂O₆, LaLuO₃ and a bismuth borate.", "electronic_dielectric_constant": 4.02, "static_dielectric_constant": 15.1, "mean_born_charges_e": {"Ga": 2.96, "In": 3.27, "O": -2.06}}, "run_times": ["r²SCAN+rVV10 relaxation, perturbation theory with a field and Allen–Feldman sums in our DFT code (100 atoms): 613 s on 16 vCPUs (AMD EPYC)."]}